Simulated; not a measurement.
{"formula": "SrNi4Sn12", "space_group": "Im-3", "property": "relaxed structure and formation energy", "method": {"name": "r²SCAN", "program": "dft", "known_error": "On alloys and other crystals with few anions or none in our tests, it missed measured formation enthalpies by 0.05 eV per atom and volumes by 1.5% on average. Its competing phases and elements may have used any of our builds. Put on one zero, their energies agreed within 0.13 meV per atom in nine of ten, but about one magnetic run in fifty ended in another state."}, "notes": ["A learned potential took the relaxation's first steps, and DFT finished it. No distortion of lower symmetry was looked for, except any that an order of spins or orbitals brings, so the crystal may be unstable against one.", "The values with spin–orbit coupling rest on a further run, with no atom moved. All the others leave it out.", "The hull is built from a list of measured and predicted phases of these elements, in the same method. Most of those were relaxed by a learned potential and then loosely by DFT, which in a few left the potential's cell as it was.", "In our tests the cohesive energies of 22 transition metals missed by 0.4 eV per atom on average, and a compound carries its elements' errors in proportion.", "The states at the Fermi level are averaged over about 0.1 eV.", "The formation energy is relative to fcc Sr (ferromagnetic in r²SCAN, unlike the real metal; the moments lower that metal by about 8 meV per Sr atom), ferromagnetic fcc Ni and grey Sn.", "Our list of phases has no other structure of this formula, so none was compared.", "r²SCAN puts grey tin, the reference for Sn, about 0.1 eV per atom too far below white tin, the metal (against the real difference in Mehl et al., arXiv:2010.07168). So a metal's formation energy can be about 0.1 eV too high for each Sn atom, as our fit to measured intermetallics also finds, with a wide scatter. That changes its energy above the hull only where elemental Sn is a competing phase."], "values": {"formation_energy_eV_per_atom": -0.165, "energy_above_hull_meV_per_atom": 40, "cohesive_energy_eV_per_atom": 3.67, "band_gap_eV": 0.0, "states_at_fermi_level_per_eV_per_atom": 0.43, "unenhanced_sommerfeld_coefficient_mJ_per_K2_per_mol_of_atoms": 1.02, "density_g_per_cm3": 7.42, "volume_Å3_per_atom": 23.0, "magnetic_order": "none", "formation_energy_with_spin_orbit_eV_per_atom": -0.164, "band_gap_with_spin_orbit_eV": 0.0, "states_at_fermi_level_with_spin_orbit_per_eV_per_atom": 0.44, "dimensions_of_bonding": 3, "is_polar": false, "nearest_neighbours_Å": {"Ni–Sn": 2.56, "Sr–Sn": 3.49}, "neighbours": {"Sr": "12 Sn at 3.49 Å", "Ni": "6 Sn at 2.56 Å [octahedron, angles 83 to 97°]", "Sn": "2 Ni at 2.56 Å (129° apart), 6 Sn (1 at 2.97, 1 at 3.11 and 4 at 3.40 Å) and 1 Sr at 3.49 Å"}, "shortest_distances_of_other_pairs_Å": {"Sr–Ni": 3.99}, "lowest_mixture_of_other_formulas": [{"formula": "NiSn", "space_group": "P6_3/mmc", "share_of_atoms": 0.471, "formation_energy_eV_per_atom": -0.21}, {"formula": "Sn", "share_of_atoms": 0.353}, {"formula": "SrSn2", "space_group": "P6_3mc", "share_of_atoms": 0.176, "formation_energy_eV_per_atom": -0.604, "structure_is_by_analogy": true}], "energy_above_that_mixture_meV_per_atom": 40}, "structure": {"cell": {"a": 9.213}, "sites": [["Sr", "2a", 0, 0, 0], ["Ni", "8c", 0.25, 0.25, 0.25], ["Sn", "24g", 0, 0.1687, 0.3386]], "relaxed_in": "r²SCAN", "before_relaxation": {"source": "a calculated one from the Alexandria database", "space_group": "Im-3", "cell": {"a": 9.298}, "sites": [["Sr", "2a", 0, 0, 0], ["Ni", "8c", 0.25, 0.25, 0.25], ["Sn", "24g", 0, 0.1687, 0.3376]]}}, "notes_on_the_results": {"notes": ["The relaxed crystal is itself among the listed phases, one from Alexandria.", "No lower state came from starting with parallel or opposed spins."]}, "run_times": {"relaxation_and_ground_state": ["The learned potential PET-OMat, first guess at the structure, which DFT may not use (17 atoms): 11 s on 4 vCPUs (AMD EPYC).", "r²SCAN single point, 7 runs (17 atoms): from 20 s (5×5×5 k-mesh, light settings) to 60 s (5×5×5 k-mesh, spin-polarised, light settings) on 4 vCPUs (Intel Xeon), summing to 4.1 min.", "r²SCAN single point, 3 runs (spin-polarised, light settings): from 19 s (34 atoms, 54 k-points) to 34 s (17 atoms, 5×5×5 k-mesh) on 16 vCPUs, summing to 74 s.", "r²SCAN relaxation (17 atoms, 5×5×5 k-mesh, 5 steps): 25 s on 16 vCPUs (Intel Xeon).", "r²SCAN single point with band energies (17 atoms, 5×5×5 k-mesh, bands at 43 k-points): 21 s on 16 vCPUs (Intel Xeon).", "r²SCAN single point with density of states (17 atoms, 4×4×4 k-mesh, 8×8×8 k-mesh for the density of states): 14 s on 16 vCPUs (Intel Xeon).", "r²SCAN+SOC single point with density of states (17 atoms, 4×4×4 k-mesh, 8×8×8 k-mesh for the density of states): 44 s on 16 vCPUs (Intel Xeon).", "Together these used 65 vCPU-minutes."]}}